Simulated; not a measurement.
{"material": "amorphous Hf₅₂Si₃₂Sr₁₆ oxide", "nominal_atomic_percent": {"Hf": 18.31, "O": 64.79, "Si": 11.27, "Sr": 5.63}, "how_its_cells_were_made": "The learned potential PET-MAD-S 1.6 cooled 6 melts of about 98 atoms (starting temperature 4000 to 4500 K) at 88 to 98 K/ps, with its pressure corrected to DFT's, to 45% of their starting temperature, and then to 300 K in a few ps. VASP, in r²SCAN+rVV10 without spin, then relaxed each glass's atoms and volume at 0 K. Springs kept the hot anions from pairing. So fast a quench leaves more disorder than a real glass has, and the composition may really crystallise or unmix.", "cell": "Number 2 of 6. One cell's values scatter about the glass's.", "atoms_in_the_cell": {"Hf": 18, "O": 63, "Si": 11, "Sr": 5}, "structure": {"method": "A learned potential's quench, last relaxed in r²SCAN+rVV10 by our DFT code.", "cubic_cell_side_angstrom": 10.847, "positions_angstrom": {"Hf": [[5.55, 1.11, 3.71], [3.97, 8.24, 2.45], [6.78, 9.83, 1.35], [1.52, 8.62, 0.07], [0.68, 3.69, 7.35], [3.36, 3.38, 9.1], [2.18, 9.38, 5.43], [8.29, 1.78, 1.14], [6.29, 1.05, 9.15], [3.04, 2.07, 5.97], [6.03, 8.49, 8.74], [8.58, 8.06, 6.61], [6.29, 3.37, 6.69], [9.31, 9.97, 9.58], [0.13, 0.92, 4.7], [3.64, 0.38, 1.01], [3.79, 3.53, 1.85], [7.27, 7.38, 3.15]], "O": [[7.42, 3.18, 4.81], [2.35, 9.69, 7.64], [7.02, 0.9, 2.39], [3.36, 6.18, 2.92], [5.5, 0.08, 0.04], [7.42, 4.46, 8.27], [10.2, 8.15, 10.69], [3.48, 7.43, 0.47], [2.11, 4.59, 1.33], [7.41, 7.15, 8.07], [3.91, 1.62, 2.61], [1.1, 7.12, 1.49], [0.77, 5.38, 3.3], [8.75, 7.47, 4.69], [5.57, 3.33, 2.95], [2.83, 10.33, 10.04], [4.91, 10.18, 2.48], [2.66, 3.56, 4.23], [0.26, 10.38, 0.15], [2.52, 8.35, 3.86], [4.81, 5.1, 0.92], [8.38, 10.77, 0.41], [10.24, 2.06, 0.72], [7.71, 8.42, 10.48], [8.06, 3.56, 2.15], [5.92, 7.94, 1.72], [4.99, 2.06, 5.51], [2.6, 9.54, 1.57], [0.96, 2.08, 6.32], [9.4, 0.95, 5.9], [2.14, 7.51, 6.49], [6.46, 10.51, 4.72], [8.12, 9.11, 2.62], [2.23, 0.57, 4.86], [0.0, 2.94, 3.92], [8.57, 6.61, 1.49], [0.77, 4.81, 5.68], [1.7, 7.68, 9.19], [4.18, 9.74, 5.7], [1.3, 3.6, 9.25], [10.69, 0.36, 2.68], [7.24, 2.33, 10.46], [3.92, 2.54, 0.08], [5.54, 7.99, 4.28], [2.86, 3.79, 7.08], [5.63, 5.02, 6.18], [3.61, 5.28, 9.52], [9.68, 8.96, 7.87], [0.23, 9.75, 5.05], [4.88, 10.48, 8.39], [9.35, 6.11, 7.13], [5.2, 2.7, 8.37], [9.7, 0.85, 8.63], [7.46, 1.7, 7.53], [4.19, 7.88, 8.15], [7.11, 5.45, 3.59], [9.61, 3.18, 7.31], [8.91, 5.96, 9.86], [2.96, 1.36, 8.0], [7.34, 10.18, 8.85], [1.86, 1.41, 1.16], [6.58, 8.77, 6.61], [5.71, 6.84, 10.01]], "Si": [[1.91, 5.93, 2.24], [5.66, 9.27, 5.35], [9.08, 1.61, 7.34], [2.61, 8.04, 7.93], [8.28, 5.79, 8.3], [0.38, 0.82, 1.19], [1.1, 4.06, 4.26], [4.35, 6.22, 10.63], [7.02, 3.87, 3.38], [3.28, 10.71, 8.53], [8.83, 7.31, 0.07]], "Sr": [[6.92, 4.68, 10.84], [9.23, 4.95, 4.99], [10.47, 8.66, 3.02], [0.01, 4.32, 0.25], [3.64, 5.88, 5.44]]}}, "density": {"method": "The volume that VASP's r²SCAN+rVV10 gave after the learned potential's quench.", "known_error": "It was 4% from the measured density (root mean square) in 45 oxide glasses and dense films.", "g_per_cm3": 6.46}, "thermal_conductivity": {"method": "Calculated by the harmonic theory of Allen and Feldman, in r²SCAN+rVV10 without spin, by our plane-wave PAW DFT code. That relaxed the cell's atoms again at its volume, to 0.003 eV/Å, and found its force constants by perturbation theory, at 500 eV and Γ. They were interpolated to 4×4×4 wavevectors, with the long-ranged forces of the Born charges. A mode's diffusivity sums its couplings to the others by the heat flux, and we gave that sum's delta function a Gaussian's standard deviation of 1.2 meV, which is four spacings of the lower half of the modes. The modes have Bose–Einstein statistics, and the structure is frozen at every temperature. Anharmonicity, the long free paths of sound waves, any electrons' heat and a film's interfaces are left out.", "known_error": "It usually reads low, and it failed its check on films. For about 55 bulk oxide glasses at room temperature, it gave a median 0.8 of the measured value, and 0.65 to 1.1 for eight in ten. About a quarter of those were measured as diffusivities, which we multiplied by our own heat capacities. For 19 oxide and nitride films the median was 0.8 too, but that range was 0.5 to 1.6, and it predicted the changes between one laboratory's films no better than assuming none. In–Zn and In–Ga–Zn oxides read 0.45 to 0.75, and no oxide of Hf or Zr could be checked. Other temperatures are nearly unchecked, and the cold values can be much lower still, as Si₃N₄'s was at 100 K.", "at_300_k_w_per_m_k": 0.578, "along_x_y_and_z_at_300_k_w_per_m_k": [0.523, 0.573, 0.636], "by_temperature_w_per_m_k": {"100 K": 0.309, "150 K": 0.41, "200 K": 0.484, "250 K": 0.538, "300 K": 0.578, "400 K": 0.63, "500 K": 0.662, "600 K": 0.682}}, "dielectric_response": {"method": "Perturbation theory in r²SCAN+rVV10 by our DFT code, on a shifted 2×2×2 mesh, with the ions' part from the harmonic modes at Γ. One soft mode can dominate that part in a cell.", "known_error": "These weren't themselves checked against measurements. In 356 oxide cells both constants were a median 2% above those of a method in VASP, whose static constant erred by about 25% against measured oxides. That one was 1.6 to 1.8 times too high for five of nine films with much La or Zr, and only 0.4 to 0.6 of the four highest measured constants, those of Nb₂O₅, SrTa₂O₆, LaLuO₃ and a bismuth borate.", "electronic_dielectric_constant": 3.44, "static_dielectric_constant": 12.9, "mean_born_charges_e": {"Hf": 4.68, "O": -2.13, "Si": 3.37, "Sr": 2.62}}, "run_times": ["r²SCAN+rVV10 relaxation, perturbation theory with a field and Allen–Feldman sums in our DFT code (97 atoms): 652 s on 16 vCPUs (AMD EPYC)."]}